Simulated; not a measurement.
{"formula": "KYP2Se6", "space_group": "P2_12_12_1", "property": "orbital make-up of the electronic states", "method": {"name": "r²SCAN+rVV10, with Löwdin's projections of the states", "program": "our DFT code", "known_error": "In our tests on 61 crystals, our DFT code and VASP agreed within 0.05 eV on a centre and 1 point on a share nine times in ten, but another choice of orbitals often changes a share by 10 to 60% of itself, and typically moves a centre by 0.1 eV, or by 0.3 for an early metal's d and 0.7 for a metal's p."}, "notes": ["Our DFT code projects the states on free atoms' orbitals, made orthogonal by Löwdin's method, and our own script averages over energy, so counts and shares are approximate.", "A shell's centre is the mean energy of the middle 80% of its filled states, over all its element's atoms, and its marks are the means around their 10% and 90% points. Its count includes its share of the bonds, so a formally empty shell has one too.", "Energies are from the valence-band top, and states are counted down to −17 eV. A shell may have gaps between its marks, so its centre is a mean and needn't be a level. Weight in a distant band can pull a mark far out, and the centre too.", "The shares of the highest filled and the lowest empty state are means over any states that are degenerate with them. Those within 0.3 eV can differ, since a flatter band nearby can outweigh that state.", "The rest of the states lies in shells that aren't named, such as most elements' outer s, or in no orbital, as between the atoms. Most metals' empty p shells aren't projected on, so their neighbours' counts and shares take in part of that weight.", "The d shell of Y is wide enough to take in part of the neighbours' states, so its weight in the filled states can be too high.", "These states are calculated without spin–orbit coupling, which would split Se 4p.", "The remaining notes are on the crystal's structure and ground state.", "The gap in r²SCAN+rVV10 is typically 20 to 30% too narrow, by our tests."], "values": {"filled_shells": {"K 3p": {"electrons_per_atom": 6.0, "centre_eV": -13.02, "lower_mark_eV": -13.1, "upper_mark_eV": -12.8}, "Y 4d": {"electrons_per_atom": 1.7, "centre_eV": null, "lower_mark_eV": null, "upper_mark_eV": -0.4}, "P 3p": {"electrons_per_atom": 3.0, "centre_eV": null, "lower_mark_eV": null, "upper_mark_eV": -2.3}, "Se 4p": {"electrons_per_atom": 4.5, "centre_eV": -1.95, "lower_mark_eV": -5.3, "upper_mark_eV": -0.3}}, "shares_within_0.3_eV_of_the_valence_band_top_percent": {"Se 4p": 91, "Y 4d": 4, "P 3p": 2, "the rest": 4}, "shares_within_0.3_eV_of_the_conduction_band_bottom_percent": {"Se 4p": 34, "Y 4d": 31, "P 3p": 13, "the rest": 23}, "shares_of_the_highest_filled_state_percent": {"Se 4p": 91, "Y 4d": 5, "P 3p": 1, "the rest": 3}, "shares_of_the_lowest_empty_state_percent": {"Se 4p": 34, "Y 4d": 32, "P 3p": 11, "the rest": 23}}, "structure": {"cell": {"a": 6.743, "b": 7.414, "c": 21.551}, "sites": [["K", "4a", 0.1205, 0.02, 0.4959], ["Y", "4a", 0.2162, 0.1784, 0.2511], ["P", "4a", 0.176, 0.4467, 0.3906], ["P", "4a", 0.1913, 0.3284, 0.8354], ["Se", "4a", 0.0671, 0.8735, 0.3324], ["Se", "4a", 0.0782, 0.8647, 0.169], ["Se", "4a", 0.089, 0.7381, 0.6268], ["Se", "4a", 0.1087, 0.7674, 0.8819], ["Se", "4a", 0.1165, 0.5416, 0.4828], ["Se", "4a", 0.1297, 0.4509, 0.7433]], "relaxed_in": "r²SCAN+rVV10", "starting_structure": "a measured one from the Crystallography Open Database"}, "ground_state": {"method": "r²SCAN+rVV10", "program": "our DFT code", "energy_above_hull_meV_per_atom": 0, "magnetic_order": "none"}, "notes_on_the_results": {"notes": ["Part of Y 4d lies far down, among the s bands, which pull its lower mark down to −11.1 eV, and can pull its centre too, which comes out at −2.75 eV, so neither is given as a value.", "Part of P 3p lies far down, among the s bands, which pull its lower mark down to −12.7 eV, and can pull its centre too, which comes out at −6.12 eV, so neither is given as a value.", "The highest energy at which K 3p holds most of the states is −12.95 eV, with no empty range between that and the next filled states."]}, "run_times": {"this_property": ["Our DFT code, r²SCAN+rVV10 single point with density of states (40 atoms, 48 k-points, 216-point k-mesh for the density of states): 16 min on 16 vCPUs (Intel Xeon)."]}}